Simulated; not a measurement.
{"formula": "LiTlUBr6", "space_group": "P-31c", "property": "effective masses", "method": {"name": "r²SCAN+U without spin–orbit coupling or phonons, as the bare bands' conductivity masses, averaged over each edge's carriers at 300 K", "program": "The DFT code and BoltzTraP2 26.3.1", "known_error": "We have no test on magnets or on bands as narrow as its electrons', whose masses depend strongly on the functional and the U, and whose real carriers often hop as small polarons."}, "notes": ["A carrier's mass is the harmonic mean over directions.", "The distance to the next band is the least at one k-point, among the states within 0.1 eV of the edge.", "A density-of-states mass is that of one band with both spins which would hold as many carriers.", "The moments are held in their order, which a real crystal may have lost at 300 K. Another order, even of nearly the same energy, can halve or double a heavy mass.", "These masses can depend strongly on the U, and with the same U two codes differed by a quarter in one of our tests. Real carriers in such a crystal may hop as small polarons, which are left out.", "In reality an actinide's 5f bands are much changed by spin–orbit coupling and by correlation, which are left out, so the figures for any edge that is made of them are only a rough guide.", "The remaining notes are on the crystal's structure and ground state.", "The ground state's moments on uranium are the spins alone, without the orbital moments that spin–orbit coupling brings. The real moments on uranium, and their order, may be quite different, or they may vanish.", "In our tests on UO₂, CeO₂ and CeF₃, the gap in r²SCAN+U was about 1 to 3 eV too narrow (against the measured gaps in Chen and Kaltsoyannis, J. Phys. Chem. C 126, 11426, 2022; Lukens et al., Chemical Science, 2023; and Itoh et al., Journal of Luminescence, 2009).", "With spin–orbit coupling a gap in r²SCAN+U is usually too narrow, so it needn't be nearer the real one than the gap without.", "r²SCAN+U can choose the wrong magnetic order, or give one to a crystal that really has none."], "caution": "Some of these results are doubtful; see the notes after them.", "structure": {"cell": {"a": 7.151, "c": 14.525}, "sites": [["Li", "2c", "1/3", "2/3", 0.25], ["Tl", "2b", 0, 0, 0], ["U", "2d", "2/3", "1/3", 0.25], ["Br", "12i", -0.002, 0.3668, 0.6388]], "relaxed_in": "r²SCAN+U (U = 1 eV on uranium)", "starting_structure": "a calculated one from the Alexandria database"}, "values": {"electron_mass_mₑ": 17, "electron_masses_by_direction_mₑ": {"in the ab plane": 14, "along c": 28}, "electron_density_of_states_mass_mₑ": 12, "effective_density_of_conduction_states_at_300_K_per_cm3": 1.1e+21, "conduction_bottom_at": "M", "distance_to_the_next_conduction_band_of_its_spin_eV": 0.0, "distance_to_the_conduction_bottom_of_the_other_spin_eV": 1.02, "hole_mass_mₑ": 1.7, "hole_masses_by_direction_mₑ": {"in the ab plane": 1.5, "along c": 2.8}, "hole_density_of_states_mass_mₑ": 0.96, "effective_density_of_valence_states_at_300_K_per_cm3": 2.4e+19, "valence_top_at": "Γ", "distance_to_the_next_valence_band_of_its_spin_eV": 0.0, "distance_to_the_valence_top_of_the_other_spin_eV": 0.41}, "ground_state": {"method": "r²SCAN+U", "program": "dft", "energy_above_hull_meV_per_atom": 16, "magnetic_order": "ferromagnetic", "kind_of_order_is_decided_in_this_method": false}, "notes_on_the_results": {"notes": ["The gap of these bands, 1.55 eV, is well under HSE06's, 2.77, so their edges may be other states than the real ones, or have other shapes.", "The interpolation failed our checks on a uniform k-mesh of 108 points, so these masses are from one of 256, with any finer points near the band edges.", "The remaining notes are on the crystal's structure and ground state.", "The magnetic order is undecided, since the lowest states are too close to rank with confidence. The spins lie 7.2 Å or more apart and hardly couple, so they would be paramagnetic at all but the lowest temperatures.", "The gap depends on the order: in r²SCAN+U and on the same k-points, another state, with opposed spins and no net moment, has a gap that is 0.10 eV wider."]}, "run_times": {"this_property": ["r²SCAN+U single point with band energies, 11 runs (18 atoms, 75 k-points, spin-polarised): from 23 s (bands at 46 k-points) to 3.7 min (bands at 320 k-points) on 16 vCPUs, summing to 19 min.", "BoltzTraP2, band interpolation and Boltzmann transport, 2 runs (18 atoms, 9 bands): 3 s (77 irreducible k-points) and 22 s (318 irreducible k-points) on 4 vCPUs (Intel Xeon).", "Together these used 5.0 vCPU-hours."]}}